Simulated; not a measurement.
{"formula": "SnF4", "space_group": "P2_1/c", "property": "spin–orbit splittings at the band edges", "method": {"name": "r²SCAN with spin–orbit coupling", "program": "dft", "known_error": "In our tests on 11 semiconductors with no atom heavier than tellurium, r²SCAN's split-off energies were typically 5% under the measured ones (in Carrier and Wei, arXiv:cond-mat/0403409), while its gaps are usually too narrow, and its spin splittings have had only one test against measurement (Sakano et al., arXiv:1205.3005)."}, "notes": ["The bands, and so the gap, were made self-consistent with spin–orbit coupling, with no atom moved.", "The crystal has an inversion, which with time reversal keeps every level twofold, so no band's spins are split.", "Coordinates of k are in the reciprocal axes of the conventional cell.", "The remaining notes are on the crystal's structure and ground state.", "The gap of a halide in r²SCAN+rVV10 is typically 25 to 35% too narrow, by our tests."], "caution": "The crystal's structure or ground state is in some doubt; see the notes after the results.", "structure": {"cell": {"a": 5.221, "b": 5.136, "c": 5.758, "beta": 119.83}, "sites": [["Sn", "2a", 0, 0, 0], ["F", "4e", 0.1174, 0.1872, 0.3524], ["F", "4e", 0.3761, 0.6512, 0.6401]], "relaxed_in": "r²SCAN+rVV10", "starting_structure": "a calculated one from the Open Quantum Materials Database"}, "values": {"r²SCAN_gap_without_the_coupling_eV": 4.46, "r²SCAN_gap_with_the_coupling_eV": 4.46, "valence_top_at": "zone-boundary point k = (0.5, 0, 0)", "conduction_bottom_at": "Γ", "valence_spin_splitting_meV": 0, "valence_spin_splitting_coefficient_α_eV_Å": 0, "conduction_spin_splitting_meV": 0, "conduction_spin_splitting_coefficient_α_eV_Å": 0}, "ground_state": {"method": "r²SCAN+rVV10", "program": "dft", "energy_above_hull_meV_per_atom": 30, "magnetic_order": "none"}, "notes_on_the_results": {"notes": ["Without the coupling, neither edge is a threefold level that lies clear of the other bands, so no split-off energy is given.", "The remaining notes are on the crystal's structure and ground state.", "Started from a learned potential's guess instead, DFT relaxes the crystal into another form, with space group I4/mmm and 12.66 Å³ per atom, which is 30 meV per atom lower.", "The crystal lies 30 meV per atom above another structure of this formula, a measured one (COD 1528582) in space group I4/mmm."]}, "run_times": {"this_property": ["r²SCAN single point, 2 runs (10 atoms): 10 s (72 k-points) and 24 s (288 k-points) on 4 vCPUs (Intel Xeon).", "r²SCAN single point with band energies, 2 runs (10 atoms, 72 k-points): 11 s (bands at 10 k-points) and 21 s (bands at 152 k-points) on 4 vCPUs (Intel Xeon).", "r²SCAN+SOC single point with band energies (10 atoms, 72 k-points, with a search for the band edges over many further k-points): 13 s on 16 vCPUs (Intel Xeon).", "Together these used 7.9 vCPU-minutes."]}}